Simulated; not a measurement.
{"formula": "Sr5ZrTi4O15", "space_group": "R-3m", "property": "band gap", "method": {"name": "HSE06, without phonons or spin–orbit coupling, but for the values that name the coupling", "program": "dft", "known_error": "In our tests on 25 oxides of early transition metals to which it gave 2 to 4 eV, HSE06 missed the measured gap, mostly an edge of absorption, by 0.4 eV on average, and was usually too wide."}, "notes": ["Whether the gap is direct is left open, since the calculated cell is nearly 5 copies of a smaller one, whose bands it folds together."], "caution": "The crystal's structure or ground state is in some doubt; see the notes after the results.", "values": {"band_gap_eV": 3.52, "gap_type": null, "least_direct_gap_eV": null, "band_gap_with_spin_orbit_eV": 3.51}, "measured": ["Measured on SrTi0.8Zr0.2O3 (alloy, Pm-3m): band gap 3.19 eV (nanostructure, UV-visible absorption onset)."], "structure": {"cell": {"a": 5.588, "c": 34.314}, "sites": [["Sr", "3a", 0, 0, 0], ["Sr", "6c", 0, 0, 0.2027], ["Sr", "6c", 0, 0, 0.3979], ["Zr", "3b", 0, 0, 0.5], ["Ti", "6c", 0, 0, 0.0983], ["Ti", "6c", 0, 0, 0.3004], ["O", "9e", 0.5, 0, 0], ["O", "18h", 0.1617, 0.8383, 0.1312], ["O", "18h", 0.1658, 0.8342, 0.7321]], "relaxed_in": "r²SCAN", "starting_structure": "a calculated one from the Materials Project"}, "ground_state": {"method": "r²SCAN", "program": "dft", "energy_above_hull_meV_per_atom": 15, "band_gap_eV": 2.44, "magnetic_order": "none"}, "notes_on_the_results": {"notes": ["The gap with spin–orbit coupling is HSE06's, less the 0.01 eV that the coupling takes from the gap in r²SCAN on this structure.", "The remaining notes are on the crystal's structure and ground state.", "Only estimates put some other structures of this formula higher, so one may still be lower. They rest partly on a stored DFT result in the DFT code's r²SCAN+rVV10, shifted by a fit to the scale of the DFT code's r²SCAN, and partly on a structure that a learned potential relaxed, and DFT didn't."]}, "run_times": {"this_property": ["HSE06 single point (25 atoms, 32 k-points): 22 s on 16 vCPUs (AMD EPYC).", "r²SCAN+SOC single point with band energies (25 atoms, 32 k-points, with a search for the band edges over many further k-points): 22 s on 16 vCPUs (AMD EPYC).", "Together these used 12 vCPU-minutes.", "Of these, the runs added for a study of the band edges with spin–orbit coupling (methods run: r²SCAN+SOC) used 5.9 vCPU-minutes.", "A calculation may also rest on runs that weren't added for it."]}}